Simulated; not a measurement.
{"formula": "V4O7F5", "space_group": "P1", "property": "band gap", "method": {"name": "HSE06, without phonons or spin–orbit coupling", "program": "dft", "known_error": "In our tests on seven magnetic oxides of Ti or V, HSE06's gap was 0.9 to 2.2 eV wider than the measured one."}, "notes": ["Whether the gap is direct is judged in the zone of the magnetic cell, which is twice as large as the crystal's primitive cell and folds its bands.", "Excitations within a partly filled d shell can absorb light far below this gap.", "The remaining notes are on the crystal's structure and ground state.", "r²SCAN+U can choose the wrong magnetic order, or give one to a crystal that really has none.", "A U can give moments to a compound with one d electron that really has none, as it does the metal SrVO₃, and VO₂, whose ions really pair."], "structure": {"cell": {"a": 5.224, "b": 5.113, "c": 8.916, "alpha": 74.81, "beta": 72.62, "gamma": 60.97}, "sites": [["V", "1a", 0, 0, 0], ["V", "1a", 0.211, 0.2252, 0.2392], ["V", "1a", 0.4349, 0.4409, 0.5109], ["V", "1a", 0.7147, 0.678, 0.7599], ["O", "1a", 0.0694, 0.0297, 0.1846], ["O", "1a", 0.119, 0.4902, 0.6374], ["O", "1a", 0.1489, 0.5177, 0.1079], ["O", "1a", 0.3389, 0.9211, 0.8924], ["O", "1a", 0.4092, 0.3369, 0.3584], ["O", "1a", 0.5735, 0.5469, 0.6778], ["O", "1a", 0.8046, 0.3617, 0.9384], ["F", "1a", 0.3387, 0.8379, 0.4325], ["F", "1a", 0.6059, -0.0161, 0.1469], ["F", "1a", 0.6725, 0.0424, 0.6029], ["F", "1a", 0.8792, 0.3881, 0.3965], ["F", "1a", 0.8929, 0.8542, 0.8656]], "relaxed_in": "r²SCAN+U (U = 1 eV on V)", "starting_structure": "a calculated one from the Alexandria database"}, "values": {"band_gap_eV": 2.51, "gap_type": "indirect, but nearly direct", "least_direct_gap_eV": 2.52, "sizes_of_the_largest_moments_within_atomic_spheres_μB": {"V": 0.68, "O": 0.11}}, "ground_state": {"method": "r²SCAN+U", "program": "dft", "energy_above_hull_meV_per_atom": 5, "band_gap_eV": 1.24, "magnetic_order": "antiferromagnetic"}, "run_times": {"this_property": ["HSE06 single point with band energies (32 atoms, 16 k-points, bands at 3 k-points, spin-polarised): 2.7 min on 16 vCPUs (AMD EPYC)."]}}